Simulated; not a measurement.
{"property": "formation energy and charge levels of a defect in a 2D semiconductor or insulator", "host": "monolayer MoS₂ (2H)", "formula": "MoS2", "defect": "Na on a site of Mo", "symbol": "Na_Mo", "series": ["Atoms on a site of Mo, in monolayer MoS₂, with what is put in changing", "Monolayers with Na on the site of a cation, with the host changing"], "method": "Plane-wave PAW DFT in our DFT code, on a free-standing monolayer that repeats only in its plane, with no symmetry and no vibrations. r²SCAN+rVV10 made 67 rough relaxations in a cell of 48 sites at one k-point, from different sites, remade bonds, random moves and net spins, and from the lowest neutral shapes among 120 relaxations in the learned potential PET-MAD and in another. r²SCAN+rVV10 relaxed the lowest few at each charge in the main cell of 108 sites at Γ, and HSE06, which has no dispersion here, relaxed the lowest few of those, and each charge's shape at the next. r²SCAN+rVV10 also tried HSE06's lowest. rev-vdW-DF2 relaxed only r²SCAN+rVV10's lowest, or failing that HSE06's. Each of these three functionals has its own lattice, which is held. Forces were brought under 0.025 eV/Å. The charges from −2 to +2 were tried. The screened hybrid is a single point on HSE06's structure. It is r²SCAN with a share of exact exchange that follows the sheet's calculated screening, from 6% at short range to 100% at long range. Spin–orbit coupling is only in the values that name it, which are single points with any moment along the normal. Each listed charge's lowest state in the main cell was tested by our DFT code's search for lower electronic states. A charged cell is corrected to a lone defect by our own form of the dielectric-slab correction (after Komsa and others, Phys. Rev. X 4, 031044), with r²SCAN+rVV10's static polarisabilities and the far atoms' potentials.", "lab_check_and_known_error": "This kind missed its lab check for levels, sites and ionisation energies, and passed it for the type of doping. The levels were measured by tunnelling in Mo and W dichalcogenides on substrates, while these sheets are free, and are themselves uncertain by 0.1 to 0.35 eV. With spin–orbit shifts added, HSE06's one-electron levels missed 21 measured depths by 0.30 eV on average (14% of the gap, against a mark of 10%), mostly by being shallower, and ordered 87% of clearly different pairs rightly. Its charge transition levels missed 12 by 0.29 eV (15%), the screened hybrid's by 0.27 (14%), and both ordered only 55% rightly. HSE06 had the measured type of doping in 24 of 26 cases, and the site, shape or spin in 10 of 14, some of them measured on thicker crystals, and two hosts' ionisation energies missed by 3% on average. Before doubtful measurements were set aside those were 25 of 29, 10 of 15 and, for three hosts, 6%. No formation energy was checked against a measurement. In r²SCAN+rVV10, and mostly in Mo and W dichalcogenides, a cell about twice as large moved formation energies and levels by 0.02 eV on average (under 1% of the mean energy or gap), though a shallow carrier's can move by 0.2. In that functional VASP repeated 49 formation energies to 0.02 eV on average (0.7% of their mean size), and 99 levels to under 0.01 eV (0.3% of the gap). In 59 cases from across this kind, a search with three times the starts found an HSE06 state that was over 0.1 eV lower (4% of a typical gap) at 10 of 195 charges, by up to 0.85 eV, though at none in a Mo or W dichalcogenide.", "definitions": "A defect counts as named while its guests stay near their sites and no other atom leaves its own by most of a bond. Other defects of the same atoms, such as swaps, weren't searched in full. Charge transition levels are thermodynamic, between the lowest shapes and spins found at each charge, and include the weakly screened energy of charging a sheet in vacuum. Of the band gaps, only the screened hybrid's and G₀W₀'s have that energy too, so a level just beyond another method's edge (a negative depth) can be inside a free sheet's gap. The screened hybrid's depths can be a few tenths of an eV too large, as its gap is mostly wider than G₀W₀'s and lacks spin–orbit coupling. A substrate or a dielectric would narrow the gap, and make donors and acceptors shallower. A carrier spreads over the cell if its mean weight on the outer half of the atoms is over 60% of that on all. A charge that is only such a carrier isn't counted, and a method that doesn't hold a charge has no value for its levels. A defect that is positive at mid-gap acts as a donor, and one that is negative as an acceptor, while a neutral one may still be a deep trap. There two charges are given where a level lies within 0.1 eV, and a neutral defect's spread carrier counts as given up. The screening length is 2π times the in-plane polarisability. One-electron levels are Kohn–Sham eigenvalues above that method's valence band, aligned by the far atoms with no charge correction. They're among the ten bands on either side of the last filled one, less those that spread over the cell. Without spin or spin–orbit coupling each holds two electrons. HSE06's solid reservoirs have r²SCAN+rVV10's cells, which are scaled to its own minimum unless they hold layers, chains or molecules. In a limit that is rich in one of the host's elements, the monolayer sets the other's, and no further compound is considered. A method in which the monolayer is unstable against its elements has no such limits. Heights count from the bent sheet, and nearest atoms are in Å from the defect's middle, with z along the normal. Moments are Hirshfeld's. A small v is a vacancy.", "notes": ["Na_Mo(-1) has another spin within 0.05 eV in HSE06, so its spin is undecided.", "In r²SCAN+rVV10 the level to the charge +2 lies well inside the valence band, and isn't listed.", "In HSE06 the charge -2 is stable over less than 0.15 eV, which is within the method's error."], "host_values": {"lattice_constants_Å": {"HSE06": [3.15], "r²SCAN+rVV10": [3.172], "rev-vdW-DF2": [3.17]}, "bonds_in_HSE06_Å": {"Mo–S": [2.39]}, "band_gap_eV": {"HSE06": 2.22, "screened hybrid": 2.75, "r²SCAN+rVV10": 1.77, "rev-vdW-DF2": 1.73, "r²SCAN+rVV10 with spin–orbit coupling": 1.73, "G₀W₀ from r²SCAN, on HSE06's structure": 2.49}, "valence_band_from_the_vacuum_eV": {"HSE06": -6.38, "screened hybrid": -6.66, "r²SCAN+rVV10": -6.16, "rev-vdW-DF2": -6.16, "r²SCAN+rVV10 with spin–orbit coupling": -6.12}, "static_screening_length_in_r²SCAN+rVV10_Å": 42.2, "formation_energy_eV_per_formula_unit": {"HSE06": -2.92, "r²SCAN+rVV10": -2.78, "rev-vdW-DF2": -2.68}}, "formation_energy_when_neutral_eV": {"from bcc Na and bcc Mo": {"HSE06": 6.41, "r²SCAN+rVV10": 5.56, "rev-vdW-DF2": 5.55}, "on the two limits": "They are lower bounds, since a guest's own compounds with the host's elements may form first, which can raise them by several eV.", "Mo-rich, with Na from bcc Na": {"HSE06": 6.41, "r²SCAN+rVV10": 5.56, "rev-vdW-DF2": 5.55}, "S-rich, with Na from bcc Na": {"HSE06": 3.48, "r²SCAN+rVV10": 2.79, "rev-vdW-DF2": 2.87}}, "charge_with_the_Fermi_level_at_mid_gap": {"HSE06": "0 or -1", "screened hybrid": "0 or -1", "r²SCAN+rVV10": "0 or -1", "rev-vdW-DF2": "0 or -1"}, "charges_stable_within_the_gap": {"HSE06": [1, 0, -1, -2], "screened hybrid": [1, 0, -1, -2]}, "charge_transition_levels": [{"transition": "(+1/0)", "from_the_vacuum_eV": {"HSE06": -6.15, "screened hybrid": -6.15, "r²SCAN+rVV10": -6.12, "rev-vdW-DF2": -6.1, "r²SCAN+rVV10 with spin–orbit coupling": -6.12}, "above_the_valence_band_eV": {"HSE06": 0.22, "screened hybrid": 0.51, "r²SCAN+rVV10": 0.04, "rev-vdW-DF2": 0.06, "r²SCAN+rVV10 with spin–orbit coupling": 0.0}, "below_the_conduction_band_eV": {"HSE06": 2.0, "screened hybrid": 2.24, "r²SCAN+rVV10": 1.73, "rev-vdW-DF2": 1.67, "r²SCAN+rVV10 with spin–orbit coupling": 1.73}}, {"transition": "(0/-1)", "from_the_vacuum_eV": {"HSE06": -5.24, "screened hybrid": -5.24, "r²SCAN+rVV10": -5.25, "rev-vdW-DF2": -5.23, "r²SCAN+rVV10 with spin–orbit coupling": -5.25}, "above_the_valence_band_eV": {"HSE06": 1.13, "screened hybrid": 1.42, "r²SCAN+rVV10": 0.91, "rev-vdW-DF2": 0.93, "r²SCAN+rVV10 with spin–orbit coupling": 0.88}, "below_the_conduction_band_eV": {"HSE06": 1.09, "screened hybrid": 1.34, "r²SCAN+rVV10": 0.86, "rev-vdW-DF2": 0.8, "r²SCAN+rVV10 with spin–orbit coupling": 0.85}}, {"transition": "(-1/-2)", "from_the_vacuum_eV": {"HSE06": -4.17, "screened hybrid": -4.18, "r²SCAN+rVV10": -4.19, "rev-vdW-DF2": -4.25, "r²SCAN+rVV10 with spin–orbit coupling": -4.19}, "above_the_valence_band_eV": {"HSE06": 2.2, "screened hybrid": 2.48, "r²SCAN+rVV10": 1.97, "rev-vdW-DF2": 1.91, "r²SCAN+rVV10 with spin–orbit coupling": 1.94}, "below_the_conduction_band_eV": {"HSE06": 0.02, "screened hybrid": 0.27, "r²SCAN+rVV10": -0.2, "rev-vdW-DF2": -0.18, "r²SCAN+rVV10 with spin–orbit coupling": -0.21}}], "agreement_of_the_methods": "HSE06, r²SCAN+rVV10 and rev-vdW-DF2 agree on the sign of the formation energy from the elements, and span 0.86 eV, or 13% of the largest. HSE06, screened hybrid, r²SCAN+rVV10 and rev-vdW-DF2 agree on its charge at mid-gap, though a level lies close to there. From the vacuum, the 4 functionals' (+1/0) levels span 0.05 eV, or 2% of HSE06's gap. From the vacuum, the 4 functionals' (0/-1) levels span 0.02 eV, or 1% of HSE06's gap. From the vacuum, the 4 functionals' (-1/-2) levels span 0.08 eV, or 4% of HSE06's gap.", "states": [{"charge": 1, "method": "HSE06", "net_spin_μB": 0, "structure": "One Na lies on a site of Mo, with 6 S at 2.61 Å and 6 Mo at 3.24 Å.", "Bader_charges_e": ["Na +0.81"], "one_electron_levels_in_the_gap_eV": {"HSE06": ["0.82 (×2): empty, 63% on Mo, 35% on S", "1.47: empty, 57% on Mo, 40% on S", "2.20: empty, 78% on Mo, 21% on S"], "r²SCAN+rVV10 with spin–orbit coupling": ["0.38 (×2): empty", "0.44 (×2): empty", "0.92 (×2): empty", "1.64 (×2): empty"]}, "charge_correction_eV": 0.71, "nearest_atoms": ["Na 0.00 0.00 0.00", "S 1.79 -1.03 -1.59", "S 0.00 2.07 -1.59", "S -1.79 -1.03 -1.59", "S 0.00 2.07 1.60", "S -1.79 -1.03 1.60", "S 1.79 -1.03 1.60", "Mo 3.24 -0.08 0.00", "Mo -1.56 2.85 0.00", "Mo 1.69 -2.77 0.00", "Mo 1.55 2.85 0.00", "Mo -3.24 -0.08 0.00", "Mo -1.69 -2.77 0.00"]}, {"charge": 0, "method": "HSE06", "net_spin_μB": 1, "structure": "One Na lies on a site of Mo, with 6 S at 2.59 (×4) and 2.62 (×2) Å and 6 Mo at 3.23 (×2) and 3.25 (×4) Å.", "largest_moments_μB": ["Mo 0.32", "Mo 0.31", "Mo 0.14", "Mo 0.13"], "Bader_charges_e": ["Na +0.81"], "one_electron_levels_in_the_gap_eV": {"HSE06": ["0.35: up, filled, 62% on Mo, 36% on S", "0.99: up, empty, 60% on Mo, 38% on S", "1.43: up, empty, 56% on Mo, 41% on S", "2.17: up, empty, 77% on Mo, 23% on S", "1.06: down, empty, 62% on Mo, 36% on S", "1.19: down, empty, 64% on Mo, 34% on S", "1.75: down, empty, 60% on Mo, 38% on S"], "r²SCAN+rVV10 with spin–orbit coupling": ["0.31: filled", "0.56: empty", "0.61: empty", "0.71: empty", "0.95: empty", "1.18: empty", "1.66: empty"]}, "nearest_atoms": ["Na 0.00 0.00 -0.01", "S 0.01 2.05 1.58", "S 1.78 -1.01 1.59", "S 0.01 2.05 -1.59", "S 1.78 -1.02 -1.59", "S -1.80 -1.04 -1.60", "S -1.80 -1.03 1.60", "Mo 1.71 -2.74 0.00", "Mo -1.52 2.85 0.00", "Mo 1.60 2.83 0.00", "Mo 3.25 -0.03 0.00", "Mo -1.69 -2.76 0.00", "Mo -3.24 -0.07 0.00"]}, {"charge": -1, "method": "HSE06", "net_spin_μB": 2, "structure": "One Na lies on a site of Mo, with 6 S at 2.60 Å and 6 Mo at 3.24 Å.", "largest_moments_μB": ["Mo 0.29", "Mo 0.29", "Mo 0.28", "Mo 0.28", "Mo 0.28", "Mo 0.28"], "Bader_charges_e": ["Na +0.81"], "one_electron_levels_in_the_gap_eV": {"HSE06": ["0.58 (×2): up, filled, 60% on Mo, 38% on S", "1.38: up, empty, 54% on Mo, 43% on S", "2.10: up, empty, 75% on Mo, 25% on S", "0.01 (×2): down, filled, 89% on S, 8% on Mo", "1.43 (×2): down, empty, 63% on Mo, 34% on S", "1.99: down, empty, 63% on Mo, 35% on S"], "r²SCAN+rVV10 with spin–orbit coupling": ["0.05 (×2): filled", "0.46: filled", "0.52: filled", "0.91: empty", "0.96: empty", "1.01: empty", "1.42: empty", "1.67: empty"]}, "charge_correction_eV": 0.79, "nearest_atoms": ["Na 0.00 0.00 0.00", "S 0.00 2.06 1.59", "S 0.00 2.06 -1.59", "S -1.78 -1.03 1.59", "S -1.78 -1.03 -1.59", "S 1.78 -1.03 1.59", "S 1.78 -1.03 -1.59", "Mo -1.56 2.84 0.00", "Mo 1.68 -2.77 0.00", "Mo 3.24 -0.07 0.00", "Mo -3.24 -0.07 0.00", "Mo 1.56 2.84 0.00", "Mo -1.68 -2.77 0.00"], "next_states_found": [{"higher_by_eV": {"HSE06": 0.02}, "net_spin_μB": 0, "structure": "One Na lies on a site of Mo, with 6 S at 2.60 Å and 6 Mo at 3.23 (×4) and 3.25 (×2) Å. Its moments are opposed (a broken-symmetry state), so this isn't a true gap between multiplets."}]}, {"charge": -2, "method": "HSE06", "net_spin_μB": 1, "structure": "One Na lies on a site of Mo, with 6 S at 2.58 (×4) and 2.60 (×2) Å and 6 Mo at 3.24 (×4) and 3.25 (×2) Å.", "largest_moments_μB": ["Mo 0.34", "Mo 0.34", "Mo 0.33", "Mo 0.33", "Mo -0.26", "Mo -0.26"], "Bader_charges_e": ["Na +0.81"], "one_electron_levels_in_the_gap_eV": {"HSE06": ["0.15: up, filled, 89% on S, 8% on Mo", "0.20: up, filled, 89% on S, 8% on Mo", "0.75: up, filled, 57% on Mo, 41% on S", "0.89: up, filled, 59% on Mo, 38% on S", "1.79: up, empty, 60% on Mo, 38% on S", "0.21 (×2): down, filled, 89% on S, 8% on Mo", "0.81: down, filled, 58% on Mo, 40% on S", "1.65: down, empty, 63% on Mo, 35% on S", "2.05: down, empty, 63% on Mo, 35% on S"], "r²SCAN+rVV10 with spin–orbit coupling": ["0.19 (×3): filled", "0.23: filled", "0.69: filled", "0.79 (×2): filled", "1.15: empty", "1.30: empty", "1.50: empty"]}, "charge_correction_eV": 3.12, "nearest_atoms": ["Na 0.00 0.00 0.00", "S 1.76 -1.04 -1.58", "S -1.76 -1.04 -1.58", "S 1.76 -1.04 1.58", "S -1.76 -1.04 1.58", "S 0.00 2.05 1.60", "S 0.00 2.04 -1.60", "Mo -1.56 2.82 0.00", "Mo 1.56 2.82 0.00", "Mo 1.65 -2.80 0.00", "Mo -1.65 -2.80 0.00", "Mo 3.24 -0.11 0.00", "Mo -3.24 -0.11 0.00"], "next_states_found": [{"higher_by_eV": {"HSE06": 0.12}, "net_spin_μB": 3, "structure": "One Na lies on a site of Mo, with 6 S at 2.59 Å and 6 Mo at 3.23 Å."}]}], "lowest_neutral_shapes_of_the_search": [{"method": "r²SCAN+rVV10, roughly, in the small cell", "above_the_lowest_eV": 0.0, "net_spin_μB": 1, "structure": "One Na lies on a site of Mo, with 6 S at 2.58 (×5) and 2.60 Å and 6 Mo at 3.22 Å."}, {"method": "r²SCAN+rVV10, roughly, in the small cell", "above_the_lowest_eV": 1.56, "net_spin_μB": 1, "structure": "One Na lies 0.51 Å sideways from a site of Mo, with 6 S at 2.46 (×2) and 2.49 (×4) Å and 6 Mo at 2.85 (×2), 3.31 (×2) and 3.83 (×2) Å. Of the host's atoms, these have drawn together: S–S from 3.11 to 2.13 Å."}], "run_times": ["r²SCAN+rVV10 single point in our DFT code (48 atoms): 16 s on 4 vCPUs (AMD EPYC).", "r²SCAN+rVV10 rough relaxations of the search, up to eight in turn, in our DFT code, 18 runs (48 atoms): 61 to 2,021 s each on 4 vCPUs (AMD EPYC, Intel Xeon).", "relaxations with a learned potential, and not DFT (48 atoms): 7 s on one shared H100.", "relaxations with the learned potential PET-MAD, and not DFT (48 atoms): 135 s on 16 vCPUs (AMD EPYC).", "r²SCAN+rVV10 single point in our DFT code, 6 runs (108 atoms): 25 to 71 s each on 16 vCPUs (AMD EPYC, Intel Xeon).", "r²SCAN+rVV10 relaxation in our DFT code, 10 runs (108 atoms): 59 to 206 s each on 16 vCPUs (AMD EPYC, Intel Xeon).", "HSE06 single point in our DFT code (108 atoms): 13 s on one H200.", "HSE06 relaxation in our DFT code, 8 runs (108 atoms): 14 to 30 s each on one H100.", "HSE06 search for a lower electronic state in our DFT code, 4 runs (108 atoms): 30 to 39 s each on one H100.", "r²SCAN+rVV10 search for a lower electronic state in our DFT code, 5 runs (108 atoms): 182 to 579 s each on 16 vCPUs (AMD EPYC, Intel Xeon).", "screened hybrid single point in our DFT code (108 atoms): 22 s on one H200.", "screened hybrid single point with a search for a lower electronic state in our DFT code, 4 runs (108 atoms): 30 to 103 s each on one H100.", "rev-vdW-DF2 single point in our DFT code (108 atoms): 21 s on 16 vCPUs (AMD EPYC).", "rev-vdW-DF2 relaxation with a search for a lower electronic state in our DFT code, 4 runs (108 atoms): 74 to 339 s each on 16 vCPUs (AMD EPYC, Intel Xeon).", "r²SCAN+rVV10 spin–orbit single point in our DFT code (108 atoms): 10 s on one H200.", "r²SCAN+rVV10 spin–orbit single point with a search for a lower electronic state in our DFT code, 4 runs (108 atoms): 16 to 64 s each on one H100."]}